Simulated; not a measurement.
{"film": "organosilicate glass (SiCOH) with CH₂ as a quarter of its bridges", "guest": "Mg", "method": "Plane-wave PAW DFT in our DFT code, at Γ, in fixed periodic cells with one added atom of the guest. Many starts were proposed by a learned potential, and r²SCAN found every structure here, with a cutoff of 330 eV, coarse grids and a held total spin. Energies are single points at those structures, with a free spin and the program's search for lower electronic states, in r²SCAN, r²SCAN+rVV10 and PBEsol at 570 eV, and in HSE06 and DD-PBE0 at 510 eV. (The cutoffs are smooth, and the program's warnings quote their upper ends, 10% higher.) Another method may prefer another site, spin or path than r²SCAN's. DD-PBE0 is PBE0 with 1/ε∞ of exact exchange, here 0.44. A full shell with a wide gap was tested for a magnetic state only in r²SCAN. There is no spin–orbit coupling, and no thermal or zero-point term. A cell's highest filled and lowest empty Kohn–Sham levels are given where they lie at the guest, shifted for its images, which can put them outside the gap.", "cells": "The film is modelled by 5 periodic cells, with no surface, which were chosen from 12 for a low energy and a wide gap. Each was built from chosen groups, with no dangling bond, by Wooten, Winer and Weaire's bond switching on our own rough springs, at a chosen 1.75 g/cm³, so its chemistry is assumed, and a deposited film has more defects. The learned potential PET-MAD-S 1.6 then relaxed each, with or without a brief anneal, and kept whichever of 50 or more local disturbances lowered it, and r²SCAN+rVV10 relaxed it to zero stress. This record uses 3 of them.", "check_against_measurements": "We found no measured energy of solution or charge level to check these against. Ten ions' bonds in silica, two silicate glasses and As₂Se₃ were a mean of 3.7% from those in X-ray absorption, and mostly too long, which missed our mark of 3%. The measured ions have compensating charges nearby, which these lack, and six are in a glass of another composition.", "known_errors": "Cells scatter by a median 0.14 eV, and in 10 trials another seed's first search moved the stablest energy by a mean of 0.15 eV (each about 6% of a typical one), and at worst by 0.65 eV. In cells four times as large, 9 energies at charge +1 moved by a mean of 0.02 eV (about 1%), 16 at +2 by 0.10 eV (2%), and 10 at higher charges by 0.25 eV (5%), and at worst by 0.53 eV. About a tenth of charged sites have a potential that is centred away from the guest, and can be further off. VASP's r²SCAN, at the same structures, differed from 21 energies of solution by a mean of 0.04 eV (1.5%). A search twice as hard found a site over 0.1 eV lower for 16 of 81 charges, and ended that much higher for 3. Real films have rarer and deeper sites, and other defects, than a few small cells do, and their density may differ.", "film_alone": {"atoms_in_a_cell": {"Si": 32, "C": 16, "O": 48, "H": 32}, "density_g_per_cm3": 1.85, "r²SCAN_permittivity_at_Γ_as_a_median_of_three_cells": {"static": 3.51, "optical": 2.25}, "gap_at_Γ_eV": {"r²SCAN": 5.6, "r²SCAN+rVV10": 5.43, "PBEsol": 5.04, "HSE06": 6.34, "DD-PBE0": 8.67}}, "definitions": "An energy of solution is that of moving one atom from its own crystal (hcp Mg, relaxed in each semilocal method on a dense mesh), or from the vacuum, to the lowest site found in a cell. Any electrons go to or from the middle of that method's gap. A real contact sets another Fermi level, and each eV higher adds the charge × 1 eV, so a negative energy needn't mean that the metal dissolves. A charge is the whole cell's, and needn't be the guest's oxidation state. Its images are corrected by Kumagai and Oba's scheme. Charges from 0 to +2 were tried. A learned potential relaxed over 100 starts in a cell, in its voids and its bonds, and at each charge r²SCAN relaxed the lowest few and some others. The guest replaces no atom, so a slow reaction with the film could end lower. A charge has values only if r²SCAN leaves no loose electron, hole or spin in the film in at least half of the cells, though the film's own bonds may take up or give a pair of electrons. A level under 0 or over the gap lies in a band. Two of the film's atoms count as bonded up to 0.33 Å over their covalent radii's sum, unless both are Si, Ge, B or P and they share two or more N, O or C neighbours. A bond is listed as broken or made only if their distance also changes by over 0.5 Å, and a metal's contacts with metals, Si or Ge aren't listed.", "stablest_charge_at_mid-gap": {"r²SCAN": "0", "r²SCAN+rVV10": "0", "PBEsol": "0", "HSE06": "0", "DD-PBE0": "+2"}, "its_mean_energy_of_solution_eV": {"from_its_crystal": {"r²SCAN": 0.67, "r²SCAN+rVV10": 0.56, "PBEsol": 0.85}, "from_the_free_atom": {"r²SCAN": -1.04, "r²SCAN+rVV10": -1.25, "PBEsol": -0.87, "HSE06": -0.61, "DD-PBE0": -1.08}}, "mean_charge_levels_over_the_valence_edge_eV": {"r²SCAN": {"+2/0": 2.53}, "r²SCAN+rVV10": {"+2/0": 2.51}, "PBEsol": {"+2/0": 2.35}, "HSE06": {"+2/0": 3.17}, "DD-PBE0": {"+2/0": 4.54}}, "methods_agree_on": {"the_stablest_charge": false, "the_sign_from_its_crystal": true, "the_sign_from_the_free_atom": true}, "by_charge": {"0": {"mean_from_its_crystal_eV": {"r²SCAN": 0.67, "r²SCAN+rVV10": 0.56, "PBEsol": 0.85}, "mean_from_the_free_atom_eV": {"r²SCAN": -1.04, "r²SCAN+rVV10": -1.25, "PBEsol": -0.87, "HSE06": -0.61, "DD-PBE0": -0.67}, "r²SCAN_lowest_sites": {"cell 1": {"from_its_crystal_eV": 0.5, "film's_bonds_changed": {"broken": {"C–H": 1}}, "neighbours_Å": "H 1.73, O 2.11, C 2.17, O 2.28", "guest's_Bader_charge_e": 1.67, "cell's_moment_μB": 0, "highest_filled_level": {"over_the_film's_valence_edge_eV": 1.52, "share_on_the_guest": 0.08}, "atoms_within_3.6_Å_of_the_guest_xyz": "H -1.20 -1.07 -0.63; O -0.67 1.38 1.45; C 1.35 1.24 -1.16; O 0.90 -1.55 1.41; H 2.22 0.58 -1.34; H 1.48 -2.06 -1.48; Si 0.32 1.38 2.81; Si 0.56 1.41 -2.77; O 1.85 1.20 2.34; Si -2.31 1.66 1.61; O -2.91 1.49 0.12; O -0.03 -0.01 -3.34; Si 0.31 -1.56 2.97; H -3.05 -1.18 -0.91; Si 1.95 -2.72 0.81; Si 2.07 2.73 -0.40; O -0.09 -0.07 3.45; C 1.58 -3.03 -0.98"}, "cell 2": {"from_its_crystal_eV": 0.74, "film's_bonds_changed": {"broken": {"C–H": 1}}, "neighbours_Å": "H 1.73, C 2.14, O 2.21, O 2.24, O 2.53", "guest's_Bader_charge_e": 1.67, "cell's_moment_μB": 0, "highest_filled_level": {"over_the_film's_valence_edge_eV": 1.38, "share_on_the_guest": 0.08}, "atoms_within_3.6_Å_of_the_guest_xyz": "H -1.06 -0.41 1.30; C 1.65 -0.58 -1.23; O -0.66 1.62 -1.36; O 0.79 1.99 0.68; O -0.87 -1.24 -2.02; H 1.98 0.36 -1.68; Si -0.06 2.86 -0.44; Si 0.71 -1.56 -2.42; Si 2.99 -1.47 -0.48; Si -2.47 -1.08 -2.05; H -0.45 -2.36 2.53; Si 2.19 2.23 1.59; O -3.12 -1.50 -0.63"}, "cell 3": {"from_its_crystal_eV": 0.76, "film's_bonds_changed": {"broken": {"C–H": 1}}, "neighbours_Å": "H 1.73, O 2.12, C 2.21, O 2.23", "guest's_Bader_charge_e": 1.67, "cell's_moment_μB": 0, "highest_filled_level": {"over_the_film's_valence_edge_eV": 1.32, "share_on_the_guest": 0.07}, "atoms_within_3.6_Å_of_the_guest_xyz": "H -0.34 1.61 0.52; O -0.39 -0.10 -2.09; C 1.91 -0.73 -0.84; O -0.73 -1.15 1.77; H 2.62 0.06 -0.59; Si 1.18 -0.63 -2.50; H -0.06 2.44 -1.61; H 1.73 1.96 1.76; Si 0.62 -1.80 2.53; Si -1.51 0.96 -2.66; O 1.47 -2.51 1.37; Si 2.33 -2.30 -0.07; Si -2.28 -0.83 2.29; O -2.80 0.80 -1.69; O 1.36 -0.55 3.24"}}}, "+1": {"mean_from_its_crystal_eV": {"r²SCAN": 1.23, "r²SCAN+rVV10": 1.04, "PBEsol": 1.29}, "mean_from_the_free_atom_eV": {"r²SCAN": -0.48, "r²SCAN+rVV10": -0.78, "PBEsol": -0.42, "HSE06": -0.35, "DD-PBE0": -0.61}, "r²SCAN_lowest_sites": {"cell 1": {"from_its_crystal_eV": 1.28, "charge_correction_in_that_eV": 0.48, "film's_bonds_changed": "none", "neighbours_Å": "O 2.13, O 2.13", "guest's_Bader_charge_e": 1.05, "cell's_moment_μB": 1.0, "guest's_Hirshfeld_moment_μB": 0.71, "highest_filled_level": {"over_the_film's_valence_edge_eV": 1.8, "share_on_the_guest": 0.68}, "lowest_empty_level": {"over_the_film's_valence_edge_eV": 3.57, "share_on_the_guest": 0.53}, "atoms_within_3.6_Å_of_the_guest_xyz": "O -0.44 1.00 1.83; O 1.39 -1.51 0.58; O -1.07 2.73 0.04; H -1.20 -2.73 0.34; Si -0.43 2.67 1.54; Si 0.78 -2.54 1.81; O 2.83 -0.72 -1.50; Si 2.87 -1.62 -0.16; Si -0.33 0.26 3.35; C 0.55 -1.35 3.22"}, "cell 2": {"from_its_crystal_eV": 1.26, "charge_correction_in_that_eV": 0.45, "film's_bonds_changed": "none", "neighbours_Å": "O 2.12, O 2.13, O 2.33", "guest's_Bader_charge_e": 1.07, "cell's_moment_μB": 1.0, "guest's_Hirshfeld_moment_μB": 0.65, "highest_filled_level": {"over_the_film's_valence_edge_eV": 1.97, "share_on_the_guest": 0.6}, "lowest_empty_level": {"over_the_film's_valence_edge_eV": 3.75, "share_on_the_guest": 0.44}, "atoms_within_3.6_Å_of_the_guest_xyz": "O -0.87 0.55 -1.86; O -0.75 1.99 0.05; O 1.83 0.11 -1.45; Si -0.83 2.19 -1.61; H 1.49 -2.40 0.57; Si 2.43 -1.44 -1.50; H 2.86 -1.35 0.86; C 2.49 -2.14 0.20; Si -1.70 -0.37 -2.92; Si 2.32 1.65 -1.96; Si -0.96 3.07 1.28; H -2.42 0.00 2.58"}, "cell 3": {"from_its_crystal_eV": 1.15, "charge_correction_in_that_eV": 0.47, "film's_bonds_changed": "none", "neighbours_Å": "O 2.06, O 2.20, O 2.26", "guest's_Bader_charge_e": 1.08, "cell's_moment_μB": 1.0, "guest's_Hirshfeld_moment_μB": 0.63, "highest_filled_level": {"over_the_film's_valence_edge_eV": 1.95, "share_on_the_guest": 0.57}, "lowest_empty_level": {"over_the_film's_valence_edge_eV": 3.75, "share_on_the_guest": 0.4}, "atoms_within_3.6_Å_of_the_guest_xyz": "O 1.25 -0.77 1.44; O -0.28 2.12 0.51; O 1.79 1.26 -0.57; Si 0.87 2.63 -0.56; H 1.47 -1.07 -2.20; O 1.00 -2.95 -0.10; Si 1.90 -2.29 1.07; O 0.71 1.48 2.80; H -2.21 -1.98 -1.36; Si 1.66 0.17 2.83; Si -0.33 2.53 2.13; O 0.15 2.84 -1.97; Si 2.96 0.80 -1.67; C 2.54 -0.86 -2.30"}}}, "+2": {"mean_from_its_crystal_eV": {"r²SCAN": 1.2, "r²SCAN+rVV10": 0.97, "PBEsol": 1.17}, "mean_from_the_free_atom_eV": {"r²SCAN": -0.51, "r²SCAN+rVV10": -0.85, "PBEsol": -0.54, "HSE06": -0.6, "DD-PBE0": -1.08}, "r²SCAN_lowest_sites": {"cell 1": {"from_its_crystal_eV": 1.01, "charge_correction_in_that_eV": 1.78, "film's_bonds_changed": "none", "neighbours_Å": "O 1.96, O 2.11, O 2.16, O 2.19, O 2.20, O 2.24", "guest's_Bader_charge_e": 1.78, "cell's_moment_μB": 0, "atoms_within_3.6_Å_of_the_guest_xyz": "O 1.54 0.28 -1.17; O -2.09 0.00 0.31; O -0.75 -2.02 -0.16; O -0.94 1.59 -1.18; O 0.40 -0.26 2.14; O 1.18 1.69 0.86; Si -2.12 -1.58 0.70; Si 2.13 1.75 -0.50; Si -2.47 1.38 -0.55; Si 1.02 1.27 2.46; O 1.63 -2.86 0.37; O -1.75 -1.71 2.25; Si 2.07 -0.38 -2.61; Si -0.37 -1.43 3.04; Si 0.21 -3.41 -0.19; Si -0.33 3.00 -1.89"}, "cell 2": {"from_its_crystal_eV": 1.64, "charge_correction_in_that_eV": 1.76, "film's_bonds_changed": "none", "neighbours_Å": "O 2.02, O 2.04, O 2.09, O 2.09, O 2.24", "guest's_Bader_charge_e": 1.78, "cell's_moment_μB": 0, "atoms_within_3.6_Å_of_the_guest_xyz": "O -1.86 -0.67 -0.39; O 0.57 1.96 0.08; O 0.78 -0.79 -1.76; O -0.79 -0.56 1.86; O 2.24 0.10 0.01; Si 2.18 -1.24 -0.98; Si -2.35 -0.57 1.21; Si 2.24 1.76 -0.04; H 1.99 0.49 2.16; O 1.75 -2.48 -0.04; H -1.94 1.82 -1.59; Si -0.49 3.29 -0.19; Si -0.06 -1.01 -3.21; Si 0.20 -0.81 3.26; O -3.05 0.87 1.29; C -2.07 2.60 -0.84; O -0.71 -3.34 -0.27; Si -2.63 -1.51 -1.66; C 1.55 0.42 3.14; O -1.48 -1.63 -2.79"}, "cell 3": {"from_its_crystal_eV": 0.96, "charge_correction_in_that_eV": 1.71, "film's_bonds_changed": "none", "neighbours_Å": "O 2.02, O 2.07, O 2.10, O 2.20, H 2.23, O 2.47", "guest's_Bader_charge_e": 1.78, "cell's_moment_μB": 0, "atoms_within_3.6_Å_of_the_guest_xyz": "O -0.33 0.72 -1.86; O 1.00 -0.39 1.77; O 1.08 -1.62 -0.77; O -1.30 -1.77 -0.14; H -1.25 1.40 1.20; O 1.44 1.90 -0.63; C -1.46 0.90 2.16; Si -0.02 -2.78 -0.42; Si 1.17 1.43 -2.21; Si -0.24 -0.27 2.92; Si 2.66 -1.20 -1.17; O 3.15 -0.51 0.24; Si -1.89 0.91 -2.46; Si 2.68 -0.62 1.78; O -2.73 1.54 -1.22; C 2.41 0.07 -2.49; O -3.45 -0.66 0.73; H -2.01 -1.56 -2.54"}}}}, "doubts": ["Some of these results are doubtful; see the notes after them."], "notes_on_the_results": {"doubts": ["No lower charge than the stablest was tried."]}, "run_times": ["the guest's starting places, by geometry alone, 3 runs: 20 to 22 s each on 4 vCPUs (Intel Xeon).", "relaxations with a learned potential, and not DFT, 18 runs (129 atoms): 6 to 33 s each on one shared H100.", "relaxations at each charge, in r²SCAN at the searches' cutoff, in our DFT code, 3 runs (129 atoms): 769 to 1,414 s each on 8 vCPUs (AMD EPYC, Intel Xeon).", "single points in r²SCAN, then r²SCAN+rVV10, then PBEsol, with the search for lower states, in our DFT code, 12 runs (128 to 129 atoms): 62 to 650 s each on 8 vCPUs (AMD EPYC, Intel Xeon).", "single points in HSE06, then DD-PBE0, with the search for lower states, in our DFT code, 3 runs (128 atoms): 14 to 16 s each on one H200.", "single points in HSE06, then DD-PBE0, with the search for lower states, in our DFT code, 9 runs (129 atoms): 125 to 601 s each on 16 vCPUs (AMD EPYC, Intel Xeon).", "relaxations of the film with the guest taken out, in r²SCAN at the searches' cutoff, in our DFT code, 3 runs (128 atoms): 166 to 184 s each on 4 vCPUs (AMD EPYC).", "the free atom in r²SCAN, in our DFT code (1 atoms): 39 s on 8 vCPUs (AMD EPYC).", "the free atom in r²SCAN+rVV10, in our DFT code (1 atoms): 51 s on 8 vCPUs (AMD EPYC).", "the free atom in PBEsol, in our DFT code (1 atoms): 7 s on 8 vCPUs (AMD EPYC).", "the free atom in HSE06, in our DFT code (1 atoms): 27 s on 8 vCPUs (AMD EPYC).", "the free atom in DD-PBE0, in our DFT code (1 atoms): 35 s on 8 vCPUs (AMD EPYC).", "the guest's own crystal, relaxed in r²SCAN, in our DFT code (2 atoms): 18 s on 8 vCPUs (AMD EPYC).", "the guest's own crystal, relaxed in r²SCAN+rVV10, in our DFT code (2 atoms): 13 s on 8 vCPUs (AMD EPYC).", "the guest's own crystal, relaxed in PBEsol, in our DFT code (2 atoms): 9 s on 8 vCPUs (AMD EPYC)."]}